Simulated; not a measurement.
{"formula": "TlCdScF6", "space_group": "Imma", "property": "band gap", "method": {"name": "HSE06, without phonons or spin–orbit coupling, but for the values that name the coupling", "program": "dft", "known_error": "In our tests on ten halides of Tl or Pb, HSE06 without spin–orbit coupling missed the measured gap by 0.3 eV on average, either way."}, "notes": ["HSE06's band edges were sought on its k-mesh, at points where the ground state's bands lie at or near their edges, and where its own levels pointed to a narrower gap. So a place that symmetry doesn't fix is usually taken from those bands, and is only rough.", "The change that spin–orbit coupling makes to the gap is from HSE06 made self-consistent with it.", "In our tests on five halides of Tl or Pb, HSE06's gap with the coupling was 0.4 to 1.0 eV narrower than the measured one.", "Coordinates of k are in the reciprocal axes of the conventional cell."], "values": {"band_gap_eV": 6.18, "gap_type": "indirect", "valence_top_at": "zone-boundary point k = (0, 0, 1)", "conduction_bottom_at": "near k = (0, 0.73, 0)", "least_direct_gap_eV": 6.22, "least_direct_gap_at": "near k = (0, 0.22, 1)", "band_gap_with_spin_orbit_eV": 5.93, "least_direct_gap_with_spin_orbit_eV": 5.96}, "structure": {"cell": {"a": 7.609, "b": 7.831, "c": 11.23}, "sites": [["Tl", "4e", 0, 0.25, 0.5697], ["Cd", "4c", 0.25, 0.25, 0.25], ["Sc", "4a", 0, 0, 0], ["F", "4e", 0, 0.25, 0.348], ["F", "4e", 0, 0.25, 0.9541], ["F", "16j", 0.1907, 0.0441, 0.1191]], "relaxed_in": "r²SCAN", "starting_structure": "a calculated one from the Alexandria database"}, "ground_state": {"method": "r²SCAN", "program": "dft", "energy_above_hull_meV_per_atom": 56, "band_gap_eV": 5.21, "band_gap_with_spin_orbit_eV": 4.94, "magnetic_order": "none"}, "notes_on_the_results": {"notes": ["At their nearest, the two edges' k-points lie 0.21 Å⁻¹ apart."]}, "run_times": {"this_property": ["HSE06 single point with band energies, 2 runs (18 atoms, 16 k-points): 29 s (bands at 2 k-points) and 33 s (bands at 6 k-points) on 16 vCPUs (Intel Xeon).", "HSE06+SOC single point with band energies (18 atoms, 16 k-points, bands at 2 k-points): 83 s on 32 vCPUs (Intel Xeon).", "Together these used 61 vCPU-minutes."]}}